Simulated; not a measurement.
{"formula": "VCo10B3", "space_group": "Fm-3m", "property": "magnetic ground state among collinear orders", "method": {"name": "r²SCAN", "program": "dft", "known_error": "On metals of V to Ni other than oxides and halides in our tests, it told rightly whether a magnet has a net moment or is an antiferromagnet in 82 of 96, made strong magnets' net moments 14% too large on average, and gave moments to 13 of 22 that have no magnetic order. Its competing phases and elements may have used any of our builds. Put on one zero, their energies agreed within 0.13 meV per atom in nine of ten, but about one magnetic run in fifty ended in another state."}, "notes": ["The moments are spins alone, and a site's is that within a sphere whose radius is about 0.4 of its atom's shortest bond.", "A label such as Co1 counts that element's sites, in the structure's order.", "Moments that are too large can reverse the polarisation's sign, as they do in iron.", "r²SCAN puts the magnetic metals Cr, Fe and Co too low in energy beside many of their compounds, so one that has been made can seem unstable, most of all where that element is among its competing phases.", "In our tests r²SCAN made most magnetic metals' net moments too large, a few by over half. A weak moment can be several times too large, and even a large one may not be real."], "caution": "Some of these results are doubtful; see the notes after them.", "structure": {"cell": {"a": 10.312}, "sites": [["V", "8c", 0.25, 0.25, 0.25], ["Co", "32f", 0.3806, 0.3806, 0.3806], ["Co", "48h", 0, 0.1704, 0.1704], ["B", "24e", 0.2746, 0, 0]], "relaxed_in": "r²SCAN", "starting_structure": "a calculated one from the Alexandria database"}, "values": {"magnetic_order": "ferrimagnetic", "kind_of_order_is_decided_in_this_method": true, "net_moment_μB_per_formula_unit": 10.74, "magnetisation_T": 0.91, "site_moments_μB": {"V": -0.83, "Co1": 0.77, "Co2": 1.6, "B": -0.09}, "spin_polarisation_at_fermi_level_percent": -29, "list_of_orders": [{"order": "the ground state's order (spins opposed in none of the Co2–Co2 pairs at 2.32 Å, all of the Co1–V pairs at 2.33 Å, none of the Co1–Co1 pairs at 2.46 Å and none of the Co2–Co2 pairs at 2.48 Å)", "energy_meV_per_magnetic_atom": 0}, {"order": "spins opposed in none of the Co2–Co2 pairs at 2.32 Å, all of the Co1–V pairs at 2.33 Å, none of the Co1–Co1 pairs at 2.46 Å and half of the Co2–Co2 pairs at 2.48 Å (0.5 μB on V and 0.5 to 1.7 μB on only 9/10 of the Co)", "energy_meV_per_magnetic_atom": 69}, {"order": "spins opposed in none of the Co2–Co2 pairs at 2.32 Å, half of the Co1–Co1 pairs at 2.46 Å and half of the Co2–Co2 pairs at 2.48 Å (0.1 μB on V)", "energy_meV_per_magnetic_atom": 76}, {"order": "spins opposed in all of the Co2–Co2 pairs at 2.32 Å, 1/3 of the Co1–Co1 pairs at 2.46 Å and 1/3 of the Co2–Co2 pairs at 2.48 Å (no moment on V and 0.3 to 1.5 μB on Co)", "energy_meV_per_magnetic_atom": 130}]}, "ground_state": {"method": "r²SCAN", "program": "dft", "energy_above_hull_meV_per_atom": 73}, "notes_on_the_results": {"notes": ["By their coarse meshes of k-points, the list's energies can be several meV off.", "The polarisation is averaged over about 0.1 eV, and is negative since it favours the minority spin.", "Spins are opposed in all of the Co1–V pairs at 2.33 Å and in none of the Co1–Co1 pairs at 2.46 Å.", "This is the lowest state found from 78 collinear starts. The list's distances and energies, per V or Co atom, are from rougher runs with fewer k-points, on the structure relaxed from parallel spins. Some spins of a parallel start turned over by themselves, so there is no relaxed parallel state to compare with. The list leaves out further states, from +86 up."]}}